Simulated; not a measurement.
{"formula": "ZrZnGa", "space_group": "P-6m2", "property": "Bader charges", "method": {"name": "r²SCAN, with Bader's analysis of the density", "program": "our DFT code", "known_error": "In our tests on over 100 crystals, our DFT code's and VASP's mean charges of an element differed by 0.01 e in the median, and by about 0.3 e at most, in perchlorates, where our DFT code's match a calculation with all the electrons."}, "notes": ["A Bader charge is not an oxidation state: in a salt it's usually smaller, and in an alloy it also counts how the atoms share the space.", "Our own script averages the atoms' charges, and gives any maximum of the density on a bond between two like atoms of a non-metal or metalloid to those atoms.", "Electrons between the atoms, as in an electride, count as an atom's unless the density has a maximum there."], "caution": "The crystal's structure or ground state is in some doubt; see the notes after the results.", "values": {"mean_charges_e": {"Zr": 1.34, "Zn": -0.57, "Ga": -0.76}, "mean_basin_volumes_Å3": {"Zr": 15.6, "Zn": 16.8, "Ga": 18.8}}, "structure": {"cell": {"a": 4.254, "c": 3.266}, "sites": [["Zr", "1a", 0, 0, 0], ["Zn", "1d", "1/3", "2/3", 0.5], ["Ga", "1f", "2/3", "1/3", 0.5]], "relaxed_in": "r²SCAN", "starting_structure": "a calculated one from the Alexandria database"}, "ground_state": {"method": "r²SCAN", "program": "our DFT code", "energy_above_hull_meV_per_atom": 11, "magnetic_order": "none"}, "notes_on_the_results": {"notes": ["The remaining notes are on the crystal's structure and ground state.", "The crystal lies 11 meV per atom above another structure of this formula, one built by analogy with a form of NpZnGa, in space group Pnma."]}, "run_times": {"this_property": ["Our DFT code, r²SCAN single point with Bader charges (3 atoms, 5,120 k-points): 21 s on 4 vCPUs (AMD EPYC)."]}}